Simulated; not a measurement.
{"formula": "La2PdGa10", "space_group": "I4/mmm", "property": "surface energy and work function", "of": {"face": "(0 0 1)", "terminations": ["Ga, with 2 Ga at 1.37 Å and Ga at 2.74 Å beneath it as cut", "La, with Ga at 1.06 Å beneath it as cut"]}, "method": {"name": "r²SCAN on a slab", "program": "dft", "known_error": "In our r²SCAN tests, work functions were 0.2 eV too low on average and up to 0.7 (37 faces of 16 crystals), and five elements' mean surface energies within 21% of measurement; compounds' are untested."}, "notes": ["The surface stress is rough: in our test on one face of a metal, it went from 0.8 to 1.9 N/m with the mesh and the thickness.", "The cut breaks 41.0 La–Ga (3.41 to 3.52 Å) and 5.1 Ga–Ga (2.44 Å) bonds per nm², for the two new faces together.", "The slab's two sides differ, so its energy and stress are their means, and any pair of numbers is in the order of the terminations.", "The slab is bare and stoichiometric. A learned potential (PET-OMat) chose its cut and starting positions, from which r²SCAN relaxed it, with its middle held. A reconstruction may have been missed, and no other thickness was tried."], "values": {"mean_surface_energy_J_per_m2": 1.05, "work_function_eV": [4.25, 2.58], "mean_tensile_surface_stress_averaged_over_directions_N_per_m": 0.4, "outer_atoms_move_out_from_slab_middle_A": [{"Ga": -0.07}, {"La": -0.28}]}, "structure": {"cell": {"a": 4.416, "c": 26.056}, "sites": [["La", "4e", 0, 0, 0.1448], ["Pd", "2a", 0, 0, 0], ["Ga", "4d", 0, 0.5, 0.25], ["Ga", "4e", 0, 0, 0.3025], ["Ga", "4e", 0, 0, 0.3961], ["Ga", "8g", 0, 0.5, 0.0509]], "relaxed_in": "r²SCAN", "starting_structure": "a calculated one, made by putting other elements into a structure from the Materials Project or the Crystallography Open Database and relaxing it with the learned potential PET-OMat", "slab": {"atoms": 13, "thickness_A": 13.0, "surface_cell": {"a": 4.42, "b": 4.42, "gamma": 90.0}}}, "ground_state": {"method": "r²SCAN", "program": "dft", "energy_above_hull_meV_per_atom": 0, "magnetic_order": "none"}, "notes_on_the_results": {"notes": ["Another cut of this face gives 1.13 J/m², as the mean of its two sides."]}, "run_times": {"this_property": ["The learned potential PET-OMat, first guess at the structure, which DFT may not use (13 atoms): 10 s on 4 vCPUs (AMD EPYC).", "The learned potential PET-OMat, screening and relaxations of candidate slabs, 4 runs: from 59 s (at most 112 atoms, 1 face) to 7.3 min (at most 112 atoms, 13 faces) on 16 vCPUs, summing to 11 min.", "r²SCAN relaxation in a fixed cell, 6 runs (cell with vacuum): from 55 s (13 atoms, 81 k-points, 6 steps) to 6.9 min (78 atoms, 18 k-points, 6 steps) on 16 vCPUs (Intel Xeon), summing to 18 min.", "r²SCAN single point, 11 runs: from 22 s (13 atoms, 169 k-points, cell with vacuum) to 3.5 min (39 atoms, 65 k-points, cell with vacuum) on 16 vCPUs, summing to 22 min.", "Together these used 14 vCPU-hours.", "These runs were for 6 cuts of its faces together."]}}